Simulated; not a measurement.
{"formula": "Ca3CuIrO6", "space_group": "C2/c", "property": "pair of antisites", "of": {"defect": "Ca and Cu on each other's sites", "ends_as": "another defect, in which an exchanged atom lies far from the site that it was given", "charge": 0}, "method": {"name": "r²SCAN supercell, relaxed in a fixed cell", "program": "dft", "known_error": "It wasn't checked against measurement; in our tests larger cells changed it by up to 0.52 eV, and may change it by more where the two atoms aren't neighbours or leave their sites."}, "notes": ["Two nearby atoms of unlike elements, from among Ca, Cu and Ir, were exchanged in an antiferromagnetic supercell of 88 atoms that repeats every 11.1 Å, and all atoms were relaxed in the fixed cell.", "Only the neutral defect was calculated, though in a crystal with a gap a charged one may cost less.", "An element's sites are numbered in the order in which the structure lists them.", "The values leave out spin–orbit coupling.", "The remaining notes are on the crystal's structure and ground state.", "r²SCAN binds monovalent Cu in oxides too weakly against divalent Cu and the metal, by about 0.1 eV for each Cu atom in our test against measurement. So it makes Cu₂O unstable against CuO and Cu, though the real one is stable.", "The ground state's two gaps alone don't show whether spin–orbit coupling has inverted the bands.", "With spin–orbit coupling a gap in r²SCAN is usually too narrow, unless the bands are inverted, so it needn't be nearer the real one than the gap without.", "The magnetic orders were compared without spin–orbit coupling, which is strong on Ir, and can change which is lowest.", "r²SCAN can choose the wrong magnetic order, or give one to a crystal that really has none."], "caution": "Some of these results are doubtful; see the notes after them.", "values": {"energy_to_exchange_two_nearby_atoms_eV": 0.99}, "structure": {"cell": {"a": 8.982, "b": 9.308, "c": 6.458, "beta": 89.89}, "sites": [["Ca", "4e", 0, 0.0994, 0.25], ["Ca", "8f", 0.1887, 0.4228, 0.3775], ["Cu", "4e", 0, 0.6836, 0.25], ["Ir", "4c", 0.25, 0.25, 0], ["O", "8f", 0.0541, 0.3482, 0.0426], ["O", "8f", 0.1428, 0.0685, 0.934], ["O", "8f", 0.2154, 0.3183, 0.7054]], "relaxed_in": "r²SCAN", "starting_structure": "a measured one from the Crystallography Open Database"}, "ground_state": {"method": "r²SCAN", "program": "dft", "energy_above_hull_meV_per_atom": 38, "magnetic_order": "antiferromagnetic"}, "notes_on_the_results": {"notes": ["Those differ slightly, which adds to the error of any difference between the runs, and can by itself fail a check.", "The cheapest pair is Ca1–Cu (3.81 Å), whose exchange takes 0.99 eV.", "The exchanged Cu ends 1.3 Å from the site that it was given, so the energy is that of what the swap turns into, and not of a plain pair of antisites. The distances that shorten by 0.4 Å or more, to under 3.6 Å, are 2 Cu–O from 2.35 to 1.84 Å, 1 Ca–Ca from 3.87 to 3.32 Å, 1 Ca–Cu from 3.35 to 2.91 Å, 2 Ca–O from 2.90 to 2.33 Å, 1 Cu–Cu from 3.87 to 2.61 Å, 1 Ca–Cu from 3.72 to 3.28 Å and 6 more, which may include new bonds. In all, 1 Cu and 1 Ca move by 0.7 to 1.3 Å.", "The exchanged atoms' moments: Cu +0.1 μB, against −0.6 on its own site. Each is counted in a sphere whose size follows the atom's shortest bond, so part of a change can come from that. The crystal's gap in r²SCAN is 0.32 eV, and the swap leaves 2.0 empty states in it, about 0.2 eV above the valence band.", "A learned potential (PET-OMat) gave DFT its first guesses, and found no other low minimum by pushing the atoms around this pair, leaving aside any in which it goes back. Also relaxed: Ca1–Cu (3.80 Å), 0.02 eV higher; Ca2–Cu (3.10 Å), 0.14 eV higher; another Ca2–Cu (3.10 Å) from its first guess, 0.17 eV higher; Ca2–Cu (3.07 Å), 0.21 eV higher; another Ca2–Cu (3.07 Å), 0.23 eV higher; Ca1–Cu (3.87 Å), 0.44 eV higher; another Ca2–Cu (3.10 Å) from a pushed guess, 0.66 eV higher. Further pairs were relaxed only with that potential, which puts Cu–Ir (2.84 Å), another Cu–Ir (2.84 Å), Ca1–Ir (3.10 Å) and 4 more higher, though it can misrank them.", "The remaining notes are on the crystal's structure and ground state.", "Without a U, the gap in r²SCAN of a compound with moments on an open d shell can be several times too narrow."]}, "run_times": {"this_property": ["The learned potential PET-OMat, relaxations of a supercell with an antisite pair (88 atoms, 14 defect positions): 2.9 min on 16 vCPUs (AMD EPYC).", "r²SCAN relaxation in a fixed cell, 11 runs (88 atoms, 2×2×2 k-mesh, spin-polarised): from 81 s (5 steps) to 3.0 min (8 steps) on 16 vCPUs (AMD EPYC), summing to 22 min.", "r²SCAN single point, 20 runs (spin-polarised): from 17 s (22 atoms, 32 k-points) to 5.1 min (88 atoms, 36 k-points) on 16 vCPUs (AMD EPYC), summing to 34 min.", "r²SCAN relaxation in a fixed cell (88 atoms, 2×2×2 k-mesh, spin-polarised, 8 steps): 16 min on 16 vCPUs (AMD EPYC).", "Together these used 20 vCPU-hours.", "Its runs, timed or not, include those on the perfect crystal."]}}